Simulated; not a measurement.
{"formula": "LiMg2InSe4", "space_group": "Pmn2_1", "property": "point defect", "of": {"defect": "Li on Mg's site"}, "method": {"name": "HSE06 supercell at one k-point, with the atoms held where r²SCAN+rVV10 left them after a search in PBEsol, and corrected for its size", "program": "VASP 6.6.1, with our DFT code for the band gap and the permittivities, and pydefect 0.10.1 for the correction", "known_error": "This sort of defect wasn't checked systematically, but donors' levels deeper than 0.1 eV were 0.3 eV from measured ones on average, and anion vacancies' 0.5 eV; it binds localised holes less deeply than our study in r²SCAN, by up to 2 eV in the widest gaps."}, "notes": ["Charges from +3 to −1 were calculated, in a supercell of 48 atoms whose images lie 9.9 Å apart. There, at one mean-value k-point, away from Γ, VASP relaxed 17 defect structures with PBEsol, and then, with r²SCAN+rVV10, the best at each charge that the defect held. A relaxation stops, often at its first step in the second functional, once it is predicted to gain under 4 meV more in the first or 8 meV in the second, and that gain is counted. One that runs out of steps may have up to 50 meV left. The size correction (after Kumagai and Oba) uses a static permittivity of 7.0 to 7.6 by axis.", "This Li has no valence electron left to give once the defect's charge is −1, so at +1 the further holes are on the host's atoms. Only the nearest neighbours are listed, so longer bonds may be left out.", "The remaining notes are on the crystal's structure and ground state.", "The gap in r²SCAN+rVV10 is typically 20 to 30% too narrow, by our tests."], "caution": "Some of these results are doubtful; see the notes after them.", "values": {"host_band_gap_eV": 3.11, "stable_charges": null, "transition_levels": [{"charges": "+1/-1", "above_valence_band_eV": null, "below_conduction_band_eV": null}]}, "structure": {"cell": {"a": 8.431, "b": 7.248, "c": 6.813}, "sites": [["Li", "2a", 0, 0.1624, 0], ["Mg", "4b", 0.2486, 0.3324, 0.4988], ["In", "2a", 0, 0.8309, 0.4977], ["Se", "2a", 0, 0.1668, 0.6269], ["Se", "2a", 0, 0.8313, 0.1171], ["Se", "4b", 0.246, 0.3326, 0.1211]], "relaxed_in": "r²SCAN+rVV10", "starting_structure": "a calculated one from the Alexandria database"}, "ground_state": {"method": "r²SCAN+rVV10", "program": "our DFT code", "energy_above_hull_meV_per_atom": 13, "magnetic_order": "none"}, "notes_on_the_results": {"notes": ["VASP then ran HSE06 on four of the defect's structures and on the perfect cell, with the atoms held. Those are the states that were stable in r²SCAN or might become so, and the hybrid hasn't tested any other charge. The valence-band top is the perfect cell's highest level, moved by r²SCAN's step from its k-point to the true top, and the gap of 3.1 eV is HSE06's by our DFT code.", "As the Fermi level rises through the gap, the defect's charge seems to go from +1 to −1. (+1/−1) isn't settled: at a charge of 0, the study in r²SCAN, with self-interaction taken out, traps its hole, and the hybrid binds it less than that study does, and by under 0.6 eV if at all, on a structure from that study. Whatever that state's energy, the charges +1 and −1 cross 0.58 eV above the valence-band top and 2.53 eV below the conduction-band bottom, so the acceptor level is at least that deep. The charge of +1 may not be stable at all, since the state at a charge of 0 may lie lower.", "Counting from the valence-band top, the study from r²SCAN+rVV10's energies, in the same gap, has (+1/0) unsettled at 0.03 eV; (0/−1) at 0.83 eV. That study's energy at a charge of 0 isn't plain r²SCAN's, whose self-interaction tends to spread a carrier. The trapped hole's energy is taken from its orbital, as calculated in the same structure without that carrier.", "At a charge of −1, it has 4 Se at 2.50 to 2.53 Å, where Mg had 4 Se at 2.57 Å. At a charge of +1, it has 4 Se at 2.41 to 2.58 Å, where Mg had 4 Se at 2.57 Å, and lies 0.5 Å off the site, and 2 Se atoms have moved 0.8 to 1.0 Å off their sites, and two Se have formed a bond of 2.42 Å.", "With self-interaction taken out, the study in r²SCAN traps a hole 0.83 eV from the valence-band top, at a charge of 0. Methods can differ by half an eV or more on such a carrier, even on one structure.", "These further numbers aren't settled. A state at a charge of 0 isn't counted, since a carrier is bound less than in r²SCAN with its self-interaction taken out. If it is counted, then by HSE06's own states, at +1, 0 and −1, the metastable (0/−1) lies 0.44 eV above the valence-band top.", "HSE06 often makes so wide a gap too narrow, by a few tenths of an eV or, in the widest, by over 2 eV, so levels may lie further from one edge or both than is given, and one just inside the true gap may be missed."]}, "run_times": {"this_property": ["Our DFT code, r²SCAN single point, 2 runs (16 atoms): 16 s (24 k-points) and 33 s (96 k-points) on 4 vCPUs (Intel Xeon).", "Our DFT code, r²SCAN single point with band energies (16 atoms, 24 k-points, bands at 54 k-points): 28 s on 16 vCPUs (Intel Xeon).", "Our DFT code, r²SCAN single point with band energies, 2 runs (16 atoms, bands at 4 k-points): 20 s (24 k-points) and 26 s (54 k-points) on 4 vCPUs (Intel Xeon).", "Our DFT code, HSE06 single point with band energies (16 atoms, 36 k-points, bands at 2 k-points): 3.5 min on 16 vCPUs (Intel Xeon).", "Our DFT code, r²SCAN DFPT Γ-point phonons, permittivity and Born charges with their ground state (16 atoms, 36 k-points, further k-points of its own for the field's response): 2.1 min on 16 vCPUs (Intel Xeon).", "pydefect, finite-size charge corrections, 27 runs: 2 to 3 s each on 4 vCPUs (AMD EPYC), summing to 66 s.", "Its runs, timed or not, include those on the perfect crystal, and the semilocal search for the defect's structures."]}}